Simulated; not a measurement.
{"formula": "AgAsSe3F6", "space_group": "C2/m", "property": "infrared spectrum", "method": {"name": "r²SCAN+rVV10, from the harmonic vibrations at Γ and the Born charges, with the response to a field in r²SCAN", "program": "dft", "known_error": "In our tests of r²SCAN on 200 measured infrared and Raman lines of 41 crystals, half of the frequencies were within 1.6% and nine in ten within 7%, soft ones worst, but no intensity was compared with a measurement."}, "notes": ["By symmetry, the optical modes are 15Ag + 15Bg, seen in Raman spectra alone; and 15Au + 18Bu, seen in infrared spectra alone.", "Only a few kinds of bond are examined in naming a mode's motion, so it may also stretch others.", "The lines are at their harmonic, transverse frequencies. Stability away from Γ wasn't calculated. Intensities are areas, averaged over directions and for a mole of the formula as it's written. A relative one has the largest as 100, and is null where symmetry forbids the line. Brackets give the direction of the field that is absorbed. Only the main shares of the kinetic energy are given.", "The remaining notes are on the crystal's structure and ground state.", "r²SCAN+rVV10 puts Cu's and Ag's filled d levels too high, so such a compound's gap is typically 1 to 2 eV too narrow, and can close."], "caution": "Some of these results are doubtful; see the notes after them.", "structure": {"cell": {"a": 9.196, "b": 15.287, "c": 5.228, "beta": 92.59}, "sites": [["Ag", "2a", 0, 0, 0], ["Ag", "2d", 0, 0.5, 0.5], ["As", "4g", 0, 0.3244, 0], ["Se", "4i", 0.2249, 0, 0.6195], ["Se", "8j", 0.1099, 0.1184, 0.3949], ["F", "8j", 0.099, 0.3278, 0.2906], ["F", "8j", 0.1123, 0.2445, 0.8837], ["F", "8j", 0.1148, 0.4066, 0.887]], "relaxed_in": "r²SCAN+rVV10", "starting_structure": "a measured one from the Crystallography Open Database"}, "values": {"infrared_active_lines": 33, "strongest_line_cm-1": 682, "its_intensity_km_per_mol": 403, "total_intensity_km_per_mol": 2198, "highest_polar_longitudinal_frequency_cm-1": 716, "lines": [{"frequency_cm-1": 31, "symmetry": "Au (∥ b)", "relative_intensity": 0, "raman_active": false, "kinetic_energy": "Ag 91%"}, {"frequency_cm-1": 32, "symmetry": "Bg", "relative_intensity": null, "raman_active": true, "kinetic_energy": "F 82%, Se 16%", "motion": "turns AsF₆ groups"}, {"frequency_cm-1": 35, "symmetry": "Bu (⊥ b)", "relative_intensity": 3, "raman_active": false, "kinetic_energy": "Ag 62%, F 24%"}, {"frequency_cm-1": 42, "symmetry": "Bu (⊥ b)", "relative_intensity": 0, "raman_active": false, "kinetic_energy": "Ag 66%, F 20%"}, {"frequency_cm-1": 45, "symmetry": "Bg", "relative_intensity": null, "raman_active": true, "kinetic_energy": "F 39%, Se 39%, As 22%", "motion": "shifts AsF₆ groups"}, {"frequency_cm-1": 45, "symmetry": "Au (∥ b)", "relative_intensity": 1, "raman_active": false, "kinetic_energy": "Ag 70%, Se 18%"}, {"frequency_cm-1": 52, "symmetry": "Bu (⊥ b)", "relative_intensity": 1, "raman_active": false, "kinetic_energy": "F 45%, Se 23%, Ag 22%"}, {"frequency_cm-1": 59, "symmetry": "Bg", "relative_intensity": null, "raman_active": true, "kinetic_energy": "F 47%, Se 35%, As 18%"}, {"frequency_cm-1": 62, "symmetry": "Bg", "relative_intensity": null, "raman_active": true, "kinetic_energy": "Se 62%, F 32%", "motion": "turns Se₆ groups"}, {"frequency_cm-1": 64, "symmetry": "Bu (⊥ b)", "relative_intensity": 2, "raman_active": false, "kinetic_energy": "F 70%, Ag 23%", "motion": "turns AsF₆ groups"}, {"frequency_cm-1": 67, "symmetry": "Bg", "relative_intensity": null, "raman_active": true, "kinetic_energy": "Se 52%, F 31%, As 16%"}, {"frequency_cm-1": 71, "symmetry": "Bu (⊥ b)", "relative_intensity": 6, "raman_active": false, "kinetic_energy": "F 64%"}, {"frequency_cm-1": 72, "symmetry": "Ag", "relative_intensity": null, "raman_active": true, "kinetic_energy": "F 51%, As 34%", "motion": "shifts AsF₆ groups"}, {"frequency_cm-1": 78, "symmetry": "Au (∥ b)", "relative_intensity": 6, "raman_active": false, "kinetic_energy": "F 47%, Se 36%, As 16%"}, {"frequency_cm-1": 81, "symmetry": "Ag", "relative_intensity": null, "raman_active": true, "kinetic_energy": "Se 89%", "motion": "turns Se₆ groups"}, {"frequency_cm-1": 84, "symmetry": "Bu (⊥ b)", "relative_intensity": 5, "raman_active": false, "kinetic_energy": "F 47%, Ag 28%"}, {"frequency_cm-1": 86, "symmetry": "Au (∥ b)", "relative_intensity": 4, "raman_active": false, "kinetic_energy": "F 77%, Ag 16%", "motion": "turns AsF₆ groups"}, {"frequency_cm-1": 96, "symmetry": "Ag", "relative_intensity": null, "raman_active": true, "kinetic_energy": "F 99%", "motion": "turns AsF₆ groups"}, {"frequency_cm-1": 99, "symmetry": "Bg", "relative_intensity": null, "raman_active": true, "kinetic_energy": "F 83%", "motion": "turns AsF₆ groups"}, {"frequency_cm-1": 105, "symmetry": "Bu (⊥ b)", "relative_intensity": 0, "raman_active": false, "kinetic_energy": "Se 50%, Ag 44%"}, {"frequency_cm-1": 114, "symmetry": "Bg", "relative_intensity": null, "raman_active": true, "kinetic_energy": "Se 94%", "motion": "bends Se₆ groups"}, {"frequency_cm-1": 116, "symmetry": "Au (∥ b)", "relative_intensity": 0, "raman_active": false, "kinetic_energy": "Se 98%", "motion": "bends Se₆ groups"}, {"frequency_cm-1": 118, "symmetry": "Bu (⊥ b)", "relative_intensity": 1, "raman_active": false, "kinetic_energy": "Ag 70%, Se 27%", "motion": "stretches Ag–Se"}, {"frequency_cm-1": 132, "symmetry": "Ag", "relative_intensity": null, "raman_active": true, "kinetic_energy": "Se 95%", "motion": "bends Se₆ groups"}, {"frequency_cm-1": 139, "symmetry": "Bu (⊥ b)", "relative_intensity": 0, "raman_active": false, "kinetic_energy": "Se 78%, Ag 20%", "motion": "bends Se₆ groups"}, {"frequency_cm-1": 177, "symmetry": "Ag", "relative_intensity": null, "raman_active": true, "kinetic_energy": "Se 99%", "motion": "bends Se₆ groups"}, {"frequency_cm-1": 194, "symmetry": "Bu (⊥ b)", "relative_intensity": 1, "raman_active": false, "kinetic_energy": "Se 89%", "motion": "bends Se₆ groups"}, {"frequency_cm-1": 211, "symmetry": "Au (∥ b)", "relative_intensity": 0, "raman_active": false, "kinetic_energy": "Se 95%", "motion": "stretches Se–Se antisymmetrically"}, {"frequency_cm-1": 226, "symmetry": "Bg", "relative_intensity": null, "raman_active": true, "kinetic_energy": "F 100%", "motion": "bends AsF₆ groups"}, {"frequency_cm-1": 230, "symmetry": "Bu (⊥ b)", "relative_intensity": 0, "raman_active": false, "kinetic_energy": "F 100%", "motion": "bends AsF₆ groups"}, {"frequency_cm-1": 238, "symmetry": "Au (∥ b)", "relative_intensity": 0, "raman_active": false, "kinetic_energy": "F 96%", "motion": "bends AsF₆ groups"}, {"frequency_cm-1": 241, "symmetry": "Au (∥ b)", "relative_intensity": 1, "raman_active": false, "kinetic_energy": "F 99%", "motion": "bends AsF₆ groups"}, {"frequency_cm-1": 244, "symmetry": "Ag", "relative_intensity": null, "raman_active": true, "kinetic_energy": "F 58%, Se 42%", "motion": "bends AsF₆ groups"}, {"frequency_cm-1": 245, "symmetry": "Ag", "relative_intensity": null, "raman_active": true, "kinetic_energy": "Se 55%, F 44%", "motion": "stretches Se–Se"}, {"frequency_cm-1": 253, "symmetry": "Ag", "relative_intensity": null, "raman_active": true, "kinetic_energy": "F 96%", "motion": "bends AsF₆ groups"}, {"frequency_cm-1": 254, "symmetry": "Bu (⊥ b)", "relative_intensity": 0, "raman_active": false, "kinetic_energy": "Se 99%", "motion": "stretches Se–Se"}, {"frequency_cm-1": 254, "symmetry": "Bg", "relative_intensity": null, "raman_active": true, "kinetic_energy": "Se 100%", "motion": "stretches Se–Se"}, {"frequency_cm-1": 269, "symmetry": "Au (∥ b)", "relative_intensity": 0, "raman_active": false, "kinetic_energy": "Se 100%", "motion": "stretches Se–Se"}, {"frequency_cm-1": 273, "symmetry": "Ag", "relative_intensity": null, "raman_active": true, "kinetic_energy": "Se 100%", "motion": "stretches Se–Se symmetrically"}, {"frequency_cm-1": 352, "symmetry": "Au (∥ b)", "relative_intensity": 0, "raman_active": false, "kinetic_energy": "F 99%", "motion": "bends AsF₆ groups"}, {"frequency_cm-1": 355, "symmetry": "Ag", "relative_intensity": null, "raman_active": true, "kinetic_energy": "F 99%", "motion": "bends AsF₆ groups"}, {"frequency_cm-1": 359, "symmetry": "Bu (⊥ b)", "relative_intensity": 3, "raman_active": false, "kinetic_energy": "F 96%", "motion": "bends AsF₆ groups"}, {"frequency_cm-1": 360, "symmetry": "Au (∥ b)", "relative_intensity": 3, "raman_active": false, "kinetic_energy": "F 98%", "motion": "bends AsF₆ groups"}, {"frequency_cm-1": 363, "symmetry": "Bg", "relative_intensity": null, "raman_active": true, "kinetic_energy": "F 98%", "motion": "bends AsF₆ groups"}, {"frequency_cm-1": 365, "symmetry": "Ag", "relative_intensity": null, "raman_active": true, "kinetic_energy": "F 100%", "motion": "bends AsF₆ groups"}, {"frequency_cm-1": 370, "symmetry": "Bg", "relative_intensity": null, "raman_active": true, "kinetic_energy": "F 68%, As 32%", "motion": "bends AsF₆ groups"}, {"frequency_cm-1": 371, "symmetry": "Bu (⊥ b)", "relative_intensity": 43, "raman_active": false, "kinetic_energy": "F 67%, As 33%", "motion": "bends AsF₆ groups"}, {"frequency_cm-1": 378, "symmetry": "Au (∥ b)", "relative_intensity": 63, "raman_active": false, "kinetic_energy": "F 68%, As 31%", "motion": "bends AsF₆ groups"}, {"frequency_cm-1": 379, "symmetry": "Bu (⊥ b)", "relative_intensity": 45, "raman_active": false, "kinetic_energy": "F 73%, As 27%", "motion": "bends AsF₆ groups"}, {"frequency_cm-1": 386, "symmetry": "Bg", "relative_intensity": null, "raman_active": true, "kinetic_energy": "F 73%, As 27%", "motion": "bends AsF₆ groups"}, {"frequency_cm-1": 387, "symmetry": "Ag", "relative_intensity": null, "raman_active": true, "kinetic_energy": "F 69%, As 31%", "motion": "bends AsF₆ groups"}, {"frequency_cm-1": 543, "symmetry": "Bg", "relative_intensity": null, "raman_active": true, "kinetic_energy": "F 98%", "motion": "stretches As–F antisymmetrically"}, {"frequency_cm-1": 554, "symmetry": "Bu (⊥ b)", "relative_intensity": 20, "raman_active": false, "kinetic_energy": "F 99%", "motion": "stretches As–F antisymmetrically"}, {"frequency_cm-1": 560, "symmetry": "Au (∥ b)", "relative_intensity": 3, "raman_active": false, "kinetic_energy": "F 99%", "motion": "stretches As–F antisymmetrically"}, {"frequency_cm-1": 564, "symmetry": "Ag", "relative_intensity": null, "raman_active": true, "kinetic_energy": "F 99%", "motion": "stretches As–F antisymmetrically"}, {"frequency_cm-1": 649, "symmetry": "Au (∥ b)", "relative_intensity": 49, "raman_active": false, "kinetic_energy": "F 91%", "motion": "stretches As–F"}, {"frequency_cm-1": 655, "symmetry": "Ag", "relative_intensity": null, "raman_active": true, "kinetic_energy": "F 94%", "motion": "stretches As–F"}, {"frequency_cm-1": 673, "symmetry": "Bu (⊥ b)", "relative_intensity": 98, "raman_active": false, "kinetic_energy": "F 73%, As 27%", "motion": "stretches As–F antisymmetrically"}, {"frequency_cm-1": 678, "symmetry": "Bg", "relative_intensity": null, "raman_active": true, "kinetic_energy": "F 73%, As 27%", "motion": "stretches As–F antisymmetrically"}, {"frequency_cm-1": 682, "symmetry": "Bu (⊥ b)", "relative_intensity": 100, "raman_active": false, "kinetic_energy": "F 72%, As 28%", "motion": "stretches As–F antisymmetrically"}, {"frequency_cm-1": 688, "symmetry": "Au (∥ b)", "relative_intensity": 84, "raman_active": false, "kinetic_energy": "F 82%, As 18%", "motion": "stretches As–F"}, {"frequency_cm-1": 691, "symmetry": "Bg", "relative_intensity": null, "raman_active": true, "kinetic_energy": "F 70%, As 30%", "motion": "stretches As–F antisymmetrically"}, {"frequency_cm-1": 695, "symmetry": "Ag", "relative_intensity": null, "raman_active": true, "kinetic_energy": "F 77%, As 23%", "motion": "stretches As–F antisymmetrically"}]}, "ground_state": {"method": "r²SCAN+rVV10", "program": "dft", "energy_above_hull_meV_per_atom": 0, "magnetic_order": "none"}, "notes_on_the_results": {"notes": ["The second strongest line, at 673 cm⁻¹, is 98% as strong as the strongest, so a small error could make them change places.", "The Born charges, as means over directions and each element's atoms, are 1.09 for Ag, 4.69 for As, 0.28 for Se and −1.10 for F. A line's dipole needn't follow from the mean Born charges, since their principal values run from 0.51 to 1.89 for Ag, from −0.04 to 0.55 for Se and from −1.88 to −0.69 for F."]}, "run_times": {"this_property": ["r²SCAN+rVV10 finite-difference Γ-point phonons with their ground state (22 atoms, 45 k-points): 4.2 min on 16 vCPUs (AMD EPYC).", "r²SCAN DFPT permittivity and Born charges with their ground state (22 atoms, 45 k-points, further k-points of its own for the field's response): 77 s on 16 vCPUs (AMD EPYC).", "Together these used 87 vCPU-minutes."]}}